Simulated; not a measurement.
{"formula": "HoCuPb", "space_group": "P6_3mc", "property": "electric field gradients and quadrupole couplings", "method": {"name": "r²SCAN", "program": "our DFT code", "known_error": "In our tests on 74 crystals, 83 quadrupole couplings of various elements lay typically 10% from the measured ones, and within 25% four times in five, though small ones can be far off."}, "notes": ["The gradients are for atoms at rest. Vzz is the tensor's principal value of largest size. A coupling is the size of eQVzz/h, for the isotope's tabulated quadrupole moment Q (Stone, IAEA, INDC(NDS)-0833, 2021).", "Spin–orbit coupling is left out, which can move the gradients at and beside Pb. In our tests it moved some heavy elements' by next to nothing, and Bi's in Bi₂Se₃ by over half.", "We haven't compared a gradient at Pb with measurement, so the known error doesn't cover it.", "In our tests on five metals of lanthanides with 4f in the core, each relaxed in both codes, our DFT code's and VASP's gradients at atoms other than the lanthanide and Pt differed by up to a quarter, and small ones and their asymmetries by more.", "Any hyperfine field from the 4f moments of Ho is left out.", "The remaining notes are on the crystal's structure and ground state.", "A real form can lie above another if it is made at high pressure or temperature. DFT can also misrank two forms, as r²SCAN puts rutile above anatase, and hcp Co above bcc.", "Ho is calculated as trivalent, with its 4f electrons held in the core, so their moment and levels are left out. Its PAW file is pslibrary's, regenerated with an added f projector that was set by agreement with VASP.", "The ground state's values with spin–orbit coupling are our DFT code's without it, plus the changes that VASP finds in r²SCAN, since our DFT code can't add it with our PAW files that hold 4f electrons in the core."], "caution": "Some of these results are doubtful; see the notes after them.", "structure": {"cell": {"a": 4.555, "c": 7.335}, "sites": [["Ho", "2a", 0, 0, 0], ["Cu", "2b", "1/3", "2/3", 0.1677], ["Pb", "2b", "1/3", "2/3", 0.7696]], "relaxed_in": "r²SCAN", "starting_structure": "a calculated one from the Materials Project"}, "values": {"sites": {"Ho": {"Vzz_1e21_V_per_m2": null}, "Cu": {"Vzz_1e21_V_per_m2": -0.23, "asymmetry": 0.0, "Vzz_axis": "along c (towards a neighbouring Pb)", "isotope": "63Cu", "quadrupole_coupling_size_MHz": 1.21, "highest_NQR_line_MHz": 0.603}, "Pb": {"Vzz_1e21_V_per_m2": 15.1, "asymmetry": 0.0}}}, "ground_state": {"method": "r²SCAN", "program": "our DFT code", "energy_above_hull_meV_per_atom": 28, "magnetic_order_without_4f_moments": "none"}, "notes_on_the_results": {"notes": ["In 10²¹ V/m², Vzz comes out as −2.92 (asymmetry 0.00) at Ho. That isn't given as a value, since the 4f electrons are frozen as a round shell, which leaves out their own gradient.", "By Löwdin's projections, Cu's d orbitals hold 9.73 electrons, and dxy + dx²−y² − (dxz + dyz)/2 − dz² is −0.04, with z along the axis of Vzz. These counts move charge from anions to cations, so they compare only between sites with like neighbours, and to about 0.03 electron. A positive imbalance makes Vzz more positive, but uneven p orbitals, which aren't counted, often outweigh it.", "At Pb, a coarser mesh of k-points may change the gradient by up to a quarter, or by 0.04 × 10²¹ V/m² where it is small.", "The remaining notes are on the crystal's structure and ground state.", "The crystal lies 28 meV per atom above another structure of this formula, one built by analogy with a form of HoAuPb, in space group F-43m."]}, "run_times": {"this_property": ["Our DFT code, r²SCAN single point with electric field gradients, 2 runs (6 atoms): 32 s (1,764 k-points) and 54 s (3,564 k-points) on 4 vCPUs (AMD EPYC).", "Our DFT code, r²SCAN single point (6 atoms, 847 k-points): 24 s on 4 vCPUs (AMD EPYC).", "Together these used 7.3 vCPU-minutes."]}}